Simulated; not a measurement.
{"formula": "NaRhGeO4", "space_group": "Imma", "property": "orbital make-up of the electronic states", "method": {"name": "r²SCAN, with Löwdin's projections of the states", "program": "our DFT code", "known_error": "In our tests on 61 crystals, our DFT code and VASP agreed within 0.05 eV on a centre and 1 point on a share nine times in ten, but another choice of orbitals often changes a share by 10 to 60% of itself, and typically moves a centre by 0.1 eV, or by 0.3 for an early metal's d and 0.7 for a metal's p."}, "notes": ["Our DFT code projects the states on free atoms' orbitals, made orthogonal by Löwdin's method, and our own script averages over energy, so counts and shares are approximate.", "A shell's centre is the mean energy of the middle 80% of its filled states, over all its element's atoms, and its marks are the means around their 10% and 90% points. Its count includes its share of the bonds, so a formally empty shell has one too.", "What a shell has below the lowest energy that is counted, as in the 2s bands of N, O and F, is left out, so its count can be short.", "Energies are from the valence-band top, and states are counted down to −12 eV, or −17 for Ge 4s. A shell may have gaps between its marks, so its centre is a mean and needn't be a level. Weight in a distant band can pull a mark far out, and the centre too.", "The shares of the highest filled and the lowest empty state are means over any states that are degenerate with them. Those within 0.3 eV can differ, since a flatter band nearby can outweigh that state.", "The rest of the states lies in shells that aren't named, such as most elements' outer s, or in no orbital, as between the atoms. Most metals' empty p shells aren't projected on, so their neighbours' counts and shares take in part of that weight.", "The remaining notes are on the crystal's structure and ground state.", "In our tests on compounds of Rh, Ir, Pd, Pt or Au with oxygen or a halogen, the gap in r²SCAN was typically 30 to 50% narrower than HSE06's, which may itself be too wide."], "structure": {"cell": {"a": 5.838, "b": 6.327, "c": 8.532}, "sites": [["Na", "4e", 0, 0.25, 0.6368], ["Rh", "4a", 0, 0, 0], ["Ge", "4c", 0.25, 0.25, 0.25], ["O", "8h", 0, 0.0482, 0.2401], ["O", "8i", 0.222, 0.25, 0.03]], "relaxed_in": "r²SCAN", "starting_structure": "a calculated one from the Alexandria database"}, "values": {"filled_shells": {"Rh 4d": {"electrons_per_atom": 7.3, "centre_eV": -1.92, "lower_mark_eV": -5.9, "upper_mark_eV": -0.2}, "Ge 4s": {"electrons_per_atom": 0.7, "centre_eV": -8.25, "lower_mark_eV": -9.3, "upper_mark_eV": -3.3}, "Ge 4p": {"electrons_per_atom": 0.9, "centre_eV": -5.75, "lower_mark_eV": -6.8, "upper_mark_eV": -3.0}, "O 2p": {"electrons_per_atom": 5.0, "centre_eV": -3.98, "lower_mark_eV": -6.8, "upper_mark_eV": -1.8}}, "shares_within_0.3_eV_of_the_valence_band_top_percent": {"Rh 4d": 70, "O 2p": 27, "Ge 4p": 1, "the rest": 3}, "shares_within_0.3_eV_of_the_conduction_band_bottom_percent": {"Rh 4d": 61, "O 2p": 21, "Ge 4p": 6, "the rest": 13}, "shares_of_the_highest_filled_state_percent": {"Rh 4d": 61, "O 2p": 35, "Ge 4p": 1, "the rest": 2}, "shares_of_the_lowest_empty_state_percent": {"Rh 4d": 62, "O 2p": 16, "Ge 4p": 7, "the rest": 14}}, "ground_state": {"method": "r²SCAN", "program": "our DFT code", "energy_above_hull_meV_per_atom": 0, "magnetic_order": "none"}, "run_times": {"this_property": ["Our DFT code, r²SCAN single point with density of states (14 atoms, 5×5×5 k-mesh, 12×12×12 k-mesh for the density of states): 30 s on 16 vCPUs (Intel Xeon)."]}}